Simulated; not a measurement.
{"material": "amorphous SiO₂/largely crystalline HfO₂ with an oxide layer of Sc, at 10.9×10¹⁴ cations/cm²", "family": "thinner and thicker dipole layers between amorphous silica and largely crystalline hafnia", "design": {"dopant": "Sc", "codopant": null, "share": 50, "cations": 12}, "added_cations_1e14_per_cm2": {"Sc": 10.88}, "method": "Learned potentials made this structure. NEP89 quenched the two films, and PET-MAD relaxed them, and then, with every mass set to 25 u, melted the middle of the stack at 5000 K, held it at 3200 K for 4.5 ps, cooled it to 1400 K in 9 ps and then to 100 K, and relaxed it. r²SCAN at 500 eV (PAW, Γ point, dipole correction) then relaxed it for up to 12 steps, towards 0.12 eV/Å. Atoms tagged 0 stayed where the potentials put them, and those tagged 2 moved as one body. The undoped stacks' and crystalline oxides' values were calculated beforehand in the DFT code, with the same PAW files. A threshold shift is the vacuum step of a blank, which is the same stack with a layer of HfO₂, less this stack's. The blank's layer has as many cations as this one. What HSE06 adds to the blank is taken from a blank with eight. No cell was tested for whether bonds still join the silica to the hafnia.", "check_against_measurements": "At this dose the method failed its check. With La, Al and Y, mean shifts from the blank were 0.37 V off, where predicting no shift gives 0.29, though the three came out in the measured order. From the stack with no layer, which wasn't the check's zero, they were 0.20 V off. The measured values were interpolated or scaled from other doses, and the other elements and quantities are unchecked at this one. Measured with Sc alone, in other stacks: −0.05 V for a whole film of its oxide, with fixed charge taken out (Adachi et al., ECS Transactions 11(4), 157, 2007).", "limits": "There is no silicon channel, gate metal or fixed charge, and the layer was put at the interface by hand. The potentials have no explicit long-range electrostatics. PET-MAD's energies favour large dipoles more than r²SCAN's do, so it probably exaggerates differences between layers. The slab's free faces can set its gap. The melt's height is fixed by an assumed volume for each oxide, which the added thickness mostly repeats.", "note": "This is one small glass. Its step scatters from glass to glass by 0.6 to 1.2 V, depending on the layer, so only the mean of many is a prediction. A state's shares are as the DFT code divides it among the atoms, and another division would give other shares.", "zero_of_the_shifts": "The blank only adds HfO₂ to HfO₂, which should shift nothing, yet its vacuum step lies 0.41 ± 0.05 V from that of the stack with no layer, for an unknown cause. So the zero of these shifts is unsure by about that much, and those from the blank were mostly more negative than the measured ones. This layer's mean shift is negative from the blank and positive from the stack with no layer, so the calculation doesn't show which way it moves a threshold.", "threshold_shift_of_all_cells_V": {"mean": -0.152, "standard_error": 0.078, "cells": 127, "mean_from_the_stack_with_no_layer": 0.263}, "r2SCAN": {"vacuum_step_hafnia_less_silica_eV": -0.722, "slab_gap_eV": 4.336, "highest_filled_state_shares": {"O": 0.94, "Si": 0.0, "Hf": 0.04, "Sc": 0.02}, "lowest_empty_state_shares": {"O": 0.31, "Si": 0.02, "Hf": 0.05, "Sc": 0.61}, "threshold_shift_V": -0.934, "largest_force_left_eV_per_angstrom": 0.98, "dopants": {"Sc": {"effective_coordination_number": 4.85, "oxygen_bond_angstrom": 2.069, "share_of_its_oxygens_on_Si": 0.43, "share_of_its_oxygens_on_Hf": 0.46}}, "Si_O_Si_bridges": 43, "oxygens_on_one_Si": 11, "O_O_bonds": 0}, "structure_from_the_learned_potentials": {"cell_angstrom": [10.5, 10.5, 30.0], "elements": "O Si O O Si O O O O O O O Si Si O O Si Si O O Si O O O O O O Si Si O Si Si O Si Si Si O Si O O O Si Si O O O O O Si Si O O Si Si O O O O O O Si O O O O Si O O O O Si O O O O Hf O O Hf O O O O O O O Hf O O O O O O Hf O O O O Hf O O O Hf Hf O O Hf Hf O O O O O O O O Hf O Hf O Hf Hf O Hf O Hf O Hf O Hf Hf O Hf O O Hf O Hf Hf O O Hf O Hf O Sc Sc O O Sc Sc Sc O O O O O Sc O Sc O O Sc Sc O O Sc O O O Sc O Sc O", "tags": "111010100010011100000100100111111011000101011111000100100001010010110010122222112211112221212122112212111122211111121222122221212111212122211211111111111111111111111111111111", "positions_angstrom": [[2.233, 5.243, 10.194], [0.588, 2.234, 16.075], [0.072, 1.717, 10.856], [10.174, 3.996, 5.403], [7.175, 3.86, 12.39], [6.128, 1.006, 5.88], [5.46, 1.455, 10.24], [4.032, 7.667, 8.504], [0.287, 7.834, 7.718], [8.171, 8.088, 8.068], [7.324, 4.329, 13.936], [9.475, 1.37, 5.794], [5.433, 10.312, 6.775], [3.083, 3.975, 9.634], [9.897, 8.484, 10.055], [8.86, 0.55, 12.397], [9.619, 8.668, 8.468], [2.504, 10.096, 7.036], [2.319, 4.42, 5.781], [2.261, 8.677, 6.234], [0.765, 8.012, 6.174], [7.063, 7.226, 10.137], [1.303, 0.606, 6.663], [10.314, 9.224, 5.563], [8.33, 7.067, 12.709], [5.412, 8.695, 6.457], [7.575, 3.194, 5.704], [0.86, 4.963, 10.976], [4.56, 8.66, 12.421], [4.463, 3.869, 10.458], [7.098, 6.815, 11.685], [8.972, 1.616, 11.195], [10.25, 4.319, 10.014], [4.936, 7.294, 7.2], [4.801, 2.507, 11.266], [1.564, 2.157, 11.5], [6.409, 2.52, 8.007], [6.594, 1.3, 9.068], [6.242, 6.45, 7.647], [2.193, 2.643, 9.988], [8.523, 5.543, 8.626], [0.574, 7.97, 11.053], [10.264, 0.127, 6.448], [8.03, 1.272, 9.861], [1.211, 3.786, 12.121], [1.436, 1.238, 12.939], [6.811, 5.22, 11.597], [4.839, 1.995, 14.979], [9.132, 2.937, 6.111], [0.816, 5.0, 6.035], [6.099, 10.469, 8.258], [3.646, 4.546, 14.374], [6.217, 2.586, 6.382], [9.75, 4.507, 8.5], [0.327, 6.384, 11.576], [9.269, 3.171, 7.715], [0.504, 5.069, 7.633], [4.152, 6.164, 6.323], [0.719, 6.55, 5.47], [4.794, 9.995, 13.343], [3.755, 4.588, 6.554], [4.213, 9.009, 10.832], [2.544, 9.824, 8.628], [3.454, 4.271, 8.118], [1.964, 7.955, 10.272], [7.463, 6.754, 8.64], [5.882, 2.885, 12.405], [8.438, 3.081, 11.763], [3.888, 0.28, 6.634], [4.923, 3.544, 6.055], [3.238, 8.64, 9.56], [9.679, 10.195, 7.91], [8.866, 0.729, 20.932], [2.66, 2.426, 22.577], [10.435, 2.418, 22.772], [4.065, 7.668, 23.067], [2.693, 0.669, 24.528], [7.944, 0.67, 24.529], [10.41, 4.093, 19.06], [0.413, 8.729, 19.923], [10.428, 5.914, 22.776], [7.938, 4.169, 24.543], [8.561, 0.28, 18.225], [3.06, 9.872, 18.813], [3.937, 0.601, 20.94], [5.953, 7.692, 12.504], [9.311, 4.165, 23.068], [2.688, 4.166, 24.538], [0.254, 0.663, 24.587], [2.148, 2.335, 15.492], [2.652, 5.912, 22.58], [5.431, 0.887, 17.343], [7.902, 5.912, 22.582], [7.888, 5.819, 20.202], [7.911, 2.428, 22.582], [10.435, 9.413, 22.768], [6.636, 4.195, 20.588], [7.333, 3.519, 16.414], [1.402, 2.417, 24.16], [7.941, 7.666, 24.533], [7.101, 8.683, 15.672], [5.5, 7.672, 24.597], [5.109, 6.837, 17.446], [8.87, 9.706, 16.451], [1.39, 3.9, 20.401], [3.213, 7.678, 20.831], [4.064, 4.169, 23.067], [6.653, 2.42, 24.164], [5.181, 9.417, 22.776], [6.46, 9.58, 19.924], [4.821, 3.802, 17.113], [6.265, 1.967, 19.405], [9.194, 4.219, 20.885], [3.913, 4.127, 20.884], [1.198, 5.966, 19.006], [0.25, 7.666, 24.592], [5.146, 4.013, 19.192], [5.504, 0.669, 24.59], [9.316, 7.664, 23.065], [5.497, 4.169, 24.596], [8.396, 9.524, 19.912], [4.07, 0.671, 23.064], [2.689, 7.666, 24.535], [6.648, 5.918, 24.168], [5.186, 2.421, 22.775], [7.888, 2.5, 20.496], [5.178, 5.92, 22.781], [2.666, 5.798, 20.359], [2.659, 9.416, 22.579], [2.545, 2.264, 20.526], [10.444, 7.496, 18.468], [10.42, 3.384, 15.074], [1.401, 9.413, 24.16], [5.669, 6.168, 15.569], [7.911, 9.416, 22.58], [2.111, 9.536, 20.549], [0.247, 4.164, 24.594], [9.321, 0.665, 23.062], [6.651, 9.418, 24.162], [9.23, 5.687, 18.648], [8.68, 8.358, 18.058], [1.397, 5.913, 24.164], [9.715, 8.95, 14.694], [5.001, 0.117, 19.184], [8.694, 7.595, 20.746], [8.705, 4.369, 15.404], [1.738, 4.026, 14.157], [3.41, 10.403, 15.73], [0.482, 8.745, 12.455], [2.762, 9.016, 16.993], [3.449, 0.965, 13.943], [3.811, 2.062, 16.802], [3.964, 5.712, 18.839], [3.678, 2.325, 18.864], [8.768, 2.901, 18.762], [10.397, 0.801, 15.763], [1.299, 5.962, 14.303], [7.409, 1.805, 17.485], [6.45, 5.934, 18.739], [5.555, 3.932, 15.24], [0.785, 8.547, 17.056], [3.457, 7.744, 13.134], [3.279, 6.49, 14.617], [7.192, 7.12, 14.58], [3.286, 7.144, 16.485], [3.441, 1.996, 12.025], [10.185, 7.206, 13.813], [8.916, 6.321, 15.213], [7.544, 0.613, 15.834], [0.648, 2.913, 17.552], [5.702, 10.202, 15.717], [1.257, 0.837, 20.556], [10.327, 10.458, 13.504], [5.039, 8.812, 17.543]]}, "structure_after_r2SCAN": {"cell_angstrom": [10.5, 10.5, 30.0], "elements": "O Si O O Si O O O O O O O Si Si O O Si Si O O Si O O O O O O Si Si O Si Si O Si Si Si O Si O O O Si Si O O O O O Si Si O O Si Si O O O O O O Si O O O O Si O O O O Si O O O O Hf O O Hf O O O O O O O Hf O O O O O O Hf O O O O Hf O O O Hf Hf O O Hf Hf O O O O O O O O Hf O Hf O Hf Hf O Hf O Hf O Hf O Hf Hf O Hf O O Hf O Hf Hf O O Hf O Hf O Sc Sc O O Sc Sc Sc O O O O O Sc O Sc O O Sc Sc O O Sc O O O Sc O Sc O", "tags": "111010100010011100000100100111111011000101011111000100100001010010110010122222112211112221212122112212111122211111121222122221212111212122211211111111111111111111111111111111", "positions_angstrom": [[2.193, 5.207, 10.156], [-0.054, 2.038, 15.627], [-0.04, 1.673, 10.694], [10.174, 3.996, 5.403], [7.085, 3.787, 12.387], [6.128, 1.006, 5.88], [5.518, 1.458, 10.279], [4.032, 7.667, 8.504], [0.287, 7.834, 7.718], [8.171, 8.088, 8.068], [7.18, 4.429, 13.871], [9.475, 1.37, 5.794], [5.433, 10.312, 6.775], [3.028, 3.925, 9.605], [9.882, 8.491, 10.062], [8.733, 0.423, 12.233], [9.619, 8.668, 8.468], [2.504, 10.096, 7.036], [2.319, 4.42, 5.781], [2.261, 8.677, 6.234], [0.765, 8.012, 6.174], [7.053, 7.197, 10.134], [1.303, 0.606, 6.663], [10.314, 9.224, 5.563], [8.208, 6.784, 12.682], [5.412, 8.695, 6.457], [7.575, 3.194, 5.704], [0.821, 4.927, 10.93], [4.441, 8.346, 12.311], [4.36, 3.794, 10.5], [7.012, 6.611, 11.617], [8.89, 1.546, 11.112], [10.197, 4.272, 10.003], [4.936, 7.294, 7.2], [4.729, 2.429, 11.28], [1.437, 2.077, 11.333], [6.409, 2.52, 8.007], [6.594, 1.3, 9.068], [6.242, 6.45, 7.647], [2.109, 2.593, 9.853], [8.523, 5.543, 8.626], [0.535, 7.92, 11.065], [10.264, 0.127, 6.448], [8.044, 1.235, 9.746], [1.147, 3.676, 11.977], [1.259, 1.143, 12.75], [6.736, 5.025, 11.393], [4.407, 1.624, 14.692], [9.132, 2.937, 6.111], [0.816, 5.0, 6.035], [6.099, 10.469, 8.258], [3.333, 4.16, 14.162], [6.217, 2.586, 6.382], [9.75, 4.507, 8.5], [0.259, 6.332, 11.504], [9.269, 3.171, 7.715], [0.504, 5.069, 7.633], [4.152, 6.164, 6.323], [0.719, 6.55, 5.47], [4.61, 9.637, 13.294], [3.755, 4.588, 6.554], [4.184, 8.914, 10.793], [2.544, 9.824, 8.628], [3.454, 4.271, 8.118], [1.909, 7.938, 10.243], [7.463, 6.754, 8.64], [5.727, 2.856, 12.513], [8.3, 2.952, 11.753], [3.888, 0.28, 6.634], [4.923, 3.544, 6.055], [3.192, 8.603, 9.531], [9.679, 10.195, 7.91], [8.181, 0.325, 20.601], [1.892, 2.005, 22.233], [9.666, 1.997, 22.428], [3.296, 7.247, 22.723], [1.924, 0.248, 24.184], [7.176, 0.249, 24.184], [9.63, 3.772, 18.813], [-0.283, 8.335, 19.434], [9.66, 5.494, 22.432], [7.17, 3.748, 24.199], [7.905, -0.058, 17.91], [2.388, 9.461, 18.442], [3.227, 0.166, 20.57], [5.804, 7.378, 12.443], [8.543, 3.744, 22.723], [1.92, 3.746, 24.194], [-0.515, 0.242, 24.243], [1.589, 2.178, 15.458], [1.883, 5.491, 22.236], [4.854, 0.418, 17.049], [7.133, 5.492, 22.238], [7.178, 5.432, 19.951], [7.142, 2.007, 22.238], [9.666, 8.992, 22.424], [5.922, 3.773, 20.289], [7.013, 3.01, 15.912], [0.634, 1.996, 23.816], [7.172, 7.245, 24.189], [6.589, 8.3, 15.439], [4.731, 7.252, 24.253], [4.517, 6.462, 17.197], [8.263, 9.387, 16.147], [0.712, 3.457, 20.003], [2.523, 7.255, 20.468], [3.296, 3.748, 22.723], [5.884, 2.0, 23.82], [4.412, 8.996, 22.431], [5.868, 9.128, 19.616], [4.567, 3.295, 16.847], [5.514, 1.508, 19.14], [8.464, 3.837, 20.58], [3.196, 3.714, 20.564], [0.448, 5.58, 18.738], [-0.519, 7.245, 24.248], [4.47, 3.592, 18.898], [4.736, 0.248, 24.246], [8.548, 7.243, 22.72], [4.729, 3.748, 24.252], [7.81, 9.105, 19.575], [3.302, 0.25, 22.719], [1.92, 7.245, 24.19], [5.88, 5.497, 23.823], [4.417, 2.001, 22.43], [7.128, 2.049, 20.181], [4.409, 5.5, 22.437], [1.973, 5.369, 20.001], [1.89, 8.995, 22.235], [1.866, 1.834, 20.18], [9.784, 7.063, 17.968], [9.882, 3.024, 14.398], [0.632, 8.992, 23.815], [5.221, 5.809, 15.365], [7.142, 8.995, 22.236], [1.401, 9.11, 20.158], [-0.522, 3.744, 24.249], [8.553, 0.244, 22.718], [5.882, 8.997, 23.817], [8.478, 5.305, 18.26], [8.061, 8.01, 17.729], [0.628, 5.492, 23.82], [9.183, 8.757, 14.415], [4.392, -0.396, 18.858], [8.036, 7.18, 20.461], [8.513, 4.092, 15.591], [1.391, 3.743, 14.011], [2.83, 10.1, 15.385], [0.452, 8.626, 12.505], [2.179, 8.66, 16.618], [3.152, 0.594, 13.599], [3.335, 1.683, 16.473], [3.264, 5.258, 18.455], [2.945, 2.035, 18.459], [7.98, 2.55, 18.491], [9.919, 0.521, 15.481], [1.036, 5.678, 14.153], [6.742, 1.465, 17.168], [5.764, 5.591, 18.534], [5.247, 3.541, 14.91], [0.23, 8.055, 16.567], [3.264, 7.415, 12.859], [3.059, 6.115, 14.325], [6.932, 6.633, 14.484], [2.79, 6.808, 16.142], [3.349, 1.76, 11.836], [9.949, 6.993, 13.864], [8.706, 6.101, 15.306], [6.984, 0.277, 15.495], [-0.52, 3.033, 16.903], [5.24, 9.824, 15.357], [0.568, 0.418, 20.119], [10.069, 10.26, 13.422], [4.434, 8.41, 17.359]]}, "run_times": ["melt and quench of 2 cells with the learned potential PET-MAD, 64 runs (174 atoms): 2,165 to 7,647 s each on 4 vCPUs (AMD EPYC, Intel Xeon).", "r²SCAN relaxation, 128 runs (174 atoms): 92 to 1,336 s each on 16 vCPUs (AMD EPYC, Intel Xeon).", "HSE06 single point, 4 runs (174 atoms): 486 to 856 s each on 16 vCPUs (AMD EPYC, Intel Xeon)."]}